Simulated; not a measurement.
{"formula": "Y2Pt3AuSn4", "space_group": "P-4m2", "property": "Mössbauer parameters", "of": {"nucleus": "197Au"}, "method": {"name": "r²SCAN", "program": "dft", "known_error": "Those of linear gold(I) were 11 to 38% too small, and those of square-planar gold(III) up to 1.9 mm/s off, most of all where the measured one is near zero."}, "notes": ["Spin–orbit coupling is left out, which can move the gradients at and beside Pt, Au and Sn. In our tests it moved some heavy elements' by next to nothing, and Bi's in Bi₂Se₃ by over half."], "structure": {"cell": {"a": 4.483, "c": 10.978}, "sites": [["Y", "2g", 0, 0.5, 0.2362], ["Pt", "1a", 0, 0, 0], ["Pt", "2g", 0, 0.5, 0.6311], ["Au", "1b", 0.5, 0.5, 0], ["Sn", "1c", 0.5, 0.5, 0.5], ["Sn", "1d", 0, 0, 0.5], ["Sn", "2g", 0, 0.5, 0.8645]], "relaxed_in": "r²SCAN", "starting_structure": "a guess, made by putting other elements into a known structure and scaling its cell"}, "values": {"sites": {"Au": {"isomer_shift_mm_per_s": null, "quadrupole_splitting_mm_per_s": -0.69, "Vzz_1e21_V_per_m2": -6.55, "asymmetry": 0, "Vzz_axis": "along c"}}}, "ground_state": {"method": "r²SCAN", "program": "dft", "energy_above_hull_meV_per_atom": 126, "magnetic_order": "none"}, "notes_on_the_results": {"notes": ["The parameters are for atoms at rest. Velocities are for the γ ray of 77.3 keV. The splitting has the sign of eQVzz, for the ground level's tabulated quadrupole moment Q of +547 mb (Stone, IAEA, INDC(NDS)-0833, 2021).", "At Au the isomer shift comes out as +2.12 mm/s.", "By Löwdin's projections in the DFT code, Au's d orbitals hold 9.63 electrons, and dxy + dx²−y² − (dxz + dyz)/2 − dz² is +0.03, with z along the axis of Vzz. These counts move charge from anions to cations, so they compare only between sites with like neighbours, and to about 0.03 electron. A positive imbalance makes Vzz more positive, but uneven p orbitals, which aren't counted, often outweigh it.", "The isomer shift is against a source in Pt, from the density at the nucleus by a straight line that is fitted to the measured shifts of 12 sites. It misses those by nearly a fifth of their range, so the shift isn't given as a value."]}, "run_times": {"this_property": ["r²SCAN single point with electric field gradients (10 atoms, 1,690 k-points): 1.9 min on 4 vCPUs (Intel Xeon).", "r²SCAN single point with electric field gradients on a coarser k-mesh as a check (10 atoms, 784 k-points): 1.9 min on 4 vCPUs (Intel Xeon).", "r²SCAN single point (10 atoms, 384 k-points): 33 s on 4 vCPUs (AMD EPYC).", "Together these used 17 vCPU-minutes."]}}